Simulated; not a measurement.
{"formula": "LaNi2AsN", "space_group": "Cmcm", "property": "Bader charges", "method": {"name": "r²SCAN, with Bader's analysis of the density", "program": "our DFT code", "known_error": "In our tests on over 100 crystals, our DFT code's and VASP's mean charges of an element differed by 0.01 e in the median, and by about 0.3 e at most, in perchlorates, where our DFT code's match a calculation with all the electrons."}, "notes": ["A Bader charge is not an oxidation state: in a salt it's usually smaller, and in an alloy it also counts how the atoms share the space.", "Our own script averages the atoms' charges, and gives any maximum of the density on a bond between two like atoms of a non-metal or metalloid to those atoms.", "Electrons between the atoms, as in an electride, count as an atom's unless the density has a maximum there."], "values": {"mean_charges_e": {"La": 1.73, "Ni": 0.19, "As": -0.59, "N": -1.51}, "mean_basin_volumes_Å3": {"La": 18.5, "Ni": 12.0, "As": 18.1, "N": 12.2}}, "structure": {"cell": {"a": 3.702, "b": 11.373, "c": 6.918}, "sites": [["La", "4c", 0, 0.4616, 0.25], ["Ni", "8f", 0, 0.1689, 0.0533], ["As", "4c", 0, 0.7319, 0.25], ["N", "4a", 0, 0, 0]], "relaxed_in": "r²SCAN", "starting_structure": "a calculated one from the Materials Project"}, "ground_state": {"method": "r²SCAN", "program": "our DFT code", "energy_above_hull_meV_per_atom": 0, "magnetic_order": "none"}, "run_times": {"this_property": ["Our DFT code, r²SCAN single point with Bader charges (10 atoms, 600 k-points): 23 s on 4 vCPUs (AMD EPYC)."]}}